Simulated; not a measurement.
{"formula": "Rb3NaSe2", "space_group": "Ibam", "property": "electric field gradients and quadrupole couplings", "method": {"name": "r²SCAN+rVV10", "program": "dft", "known_error": "In our tests on 74 crystals, 83 quadrupole couplings of various elements lay typically 10% from the measured ones, and within 25% four times in five, though small ones can be far off."}, "notes": ["The gradients are for atoms at rest. Vzz is the tensor's principal value of largest size. A coupling is the size of eQVzz/h, for the isotope's tabulated quadrupole moment Q (Stone, IAEA, INDC(NDS)-0833, 2021). A site's number counts its element's sites in the structure's order.", "The remaining notes are on the crystal's structure and ground state.", "The gap in r²SCAN+rVV10 is typically 20 to 30% too narrow, by our tests."], "caution": "Some of these results are doubtful; see the notes after them.", "structure": {"cell": {"a": 7.769, "b": 15.789, "c": 6.977}, "sites": [["Rb", "4a", 0, 0, 0.25], ["Rb", "8j", 0.2069, 0.3206, 0], ["Na", "4b", 0.5, 0, 0.25], ["Se", "8j", 0.2118, 0.6105, 0]], "relaxed_in": "r²SCAN+rVV10", "starting_structure": "a calculated one from the Alexandria database"}, "values": {"sites": {"Rb1": {"Vzz_1e21_V_per_m2": -5.87, "asymmetry": 0.81, "isotope": "87Rb", "quadrupole_coupling_size_MHz": 19.0, "highest_NQR_line_MHz": 10.5}, "Rb2": {"Vzz_1e21_V_per_m2": 4.82, "asymmetry": 0.41, "isotope": "87Rb", "quadrupole_coupling_size_MHz": 15.6, "highest_NQR_line_MHz": 7.99}, "Na": {"Vzz_1e21_V_per_m2": 0.114, "asymmetry": 0.59, "Vzz_axis": "along a", "isotope": "23Na", "quadrupole_coupling_size_MHz": 0.287, "highest_NQR_line_MHz": 0.152}, "Se": {"Vzz_1e21_V_per_m2": 3.95, "asymmetry": 0.76}}}, "ground_state": {"method": "r²SCAN+rVV10", "program": "dft", "energy_above_hull_meV_per_atom": 41, "magnetic_order": "none"}, "notes_on_the_results": {"notes": ["Where the asymmetry is near 1, Vzz's sign and axis say little."]}, "run_times": {"this_property": ["r²SCAN+rVV10 single point with electric field gradients (12 atoms, 96 k-points): 36 s on 4 vCPUs (Intel Xeon)."]}}